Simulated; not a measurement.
{"formula": "Ca3ScZn4", "space_group": "P4/mmm", "property": "plasma frequency and Fermi velocity", "method": {"name": "r²SCAN", "program": "The DFT code and BoltzTraP2 26.3.1", "known_error": "In our tests on 28 metals, its plasma frequencies missed the measured ones by 13% in the median and were mostly too high, most of all in the magnets Fe and FeSn, at 1.7 and 2.6 times the measured."}, "notes": ["BoltzTraP2 interpolated the bands from 300 irreducible k-points. The sums over the Fermi surface are at 300 K, without spin–orbit coupling. The plasma frequency is Drude's, unscreened. All electrons are taken to have one mean free path λ, which isn't calculated. Correlations that make electrons heavier are left out."], "values": {"plasma_frequency_eV": 4.42, "rms_fermi_velocity_1e5_m_per_s": 5.37, "resistivity_times_mean_free_path_1e-16_ohm_m2": 14.3, "lowest_plasma_frequency_eV": 2.92, "highest_plasma_frequency_eV": 5.0, "resistivity_times_mean_free_path_along_best_axis_1e-16_ohm_m2": 11.6, "resistivity_times_mean_free_path_along_worst_axis_1e-16_ohm_m2": 26.3}, "structure": {"cell": {"a": 3.55, "c": 14.378}, "sites": [["Ca", "1a", 0, 0, 0], ["Ca", "2g", 0, 0, 0.2608], ["Sc", "1b", 0, 0, 0.5], ["Zn", "2h", 0.5, 0.5, 0.1282], ["Zn", "2h", 0.5, 0.5, 0.4003]], "relaxed_in": "r²SCAN", "starting_structure": "a calculated one from the Alexandria database"}, "ground_state": {"method": "r²SCAN", "program": "dft", "energy_above_hull_meV_per_atom": 26, "magnetic_order": "none"}, "notes_on_the_results": {"notes": ["The plasma frequency is 5.00 eV in the ab plane and 2.92 along c, with a root mean square of 4.42. On their own k-mesh, these sums have 0.59 states per eV and atom at the Fermi level.", "The resistivity times λ is 11.6 × 10⁻¹⁶ Ω m² in the ab plane and 26.3 along c, with a harmonic mean of 14.3."]}, "run_times": {"this_property": ["r²SCAN single point with band energies, 2 runs (8 atoms, 256 k-points): 17 s (bands at 128 k-points) and 19 s (bands at 56 k-points) on 4 vCPUs (AMD EPYC).", "r²SCAN single point with band energies, 3 runs (8 atoms, 256 k-points): from 10 s to 10 s (both of those: bands at 320 k-points) on 16 vCPUs (AMD EPYC), summing to 30 s.", "BoltzTraP2, band interpolation and Boltzmann transport, 3 runs (8 atoms, 8 bands): from 8 s (56 irreducible k-points) to 8 s (300 irreducible k-points) on 4 vCPUs (Intel Xeon), summing to 24 s.", "Together these used 12 vCPU-minutes."]}}